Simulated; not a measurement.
{"formula": "Li3USn2Te6", "space_group": "C2/m", "property": "band gap", "method": {"name": "HSE06, without phonons or spin–orbit coupling", "program": "dft", "known_error": "In our tests HSE06 left no gap in two magnets that are measured to have one of about 1 eV or more."}, "notes": ["The calculation keeps the crystal's symmetry, so it could miss a gap that needs orbitals or charges to order, or atoms to pair.", "The remaining notes are on the crystal's structure and ground state.", "A partly filled 5f shell has several states in r²SCAN, and a calculation can end in one that is up to 0.1 eV per atom above the lowest, with another gap and another ranking of the magnetic orders.", "The ground state's moments on uranium are the spins alone, without the orbital moments that spin–orbit coupling brings. The real moments on uranium, and their order, may be quite different, or they may vanish.", "The ground state's band edges weren't searched for again with spin–orbit coupling, so its gap with that may be too wide. The ground state's two gaps alone don't show whether spin–orbit coupling has inverted the bands.", "r²SCAN+rVV10 can choose the wrong magnetic order, or give one to a crystal that really has none."], "values": {"band_gap_eV": 0.0}, "structure": {"cell": {"a": 7.632, "b": 13.254, "c": 7.307, "beta": 110.32}, "sites": [["Li", "2a", 0, 0, 0], ["Li", "4g", 0, 0.3305, 0], ["U", "2d", 0, 0.5, 0.5], ["Sn", "4h", 0, 0.1667, 0.5], ["Te", "4i", 0.2623, 0, 0.7529], ["Te", "8j", 0.2456, 0.3392, 0.7568]], "relaxed_in": "r²SCAN+rVV10", "starting_structure": "a calculated one from the Alexandria database"}, "ground_state": {"method": "r²SCAN+rVV10", "program": "dft", "energy_above_hull_meV_per_atom": 45, "band_gap_eV": 0.07, "band_gap_with_spin_orbit_eV": 0.16, "magnetic_order": "antiferromagnetic"}, "run_times": {"this_property": ["HSE06 single point with band energies, 2 runs (24 atoms, 12 k-points, bands at 7 k-points, spin-polarised): 27 min to 2.5 h each on 32 vCPUs (Intel Xeon).", "PBEsol+U single point, with its SCF unconverged (24 atoms, 4 k-points, spin-polarised): 1.8 min on 4 vCPUs (Intel Xeon).", "PBEsol+U single point, 3 runs (24 atoms, 4 k-points, spin-polarised): 20 s to 7.1 min each on 4 vCPUs (Intel Xeon), summing to 7.8 min.", "PBEsol+U search for the lowest filling of the orbitals (24 atoms, 4 k-points, spin-polarised, light settings): 6.1 min on 4 vCPUs (Intel Xeon).", "Together these used 96 vCPU-hours."]}}